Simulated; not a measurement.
{"formula": "Al7BN8", "space_group": "Cm", "property": "point defect", "of": {"defect": "V on Al's site", "site": ["Al", "4b", 0.3422, 0.2446, 0.1726]}, "method": {"name": "r²SCAN supercell at one k-point, searched from several starting structures in PBEsol, relaxed in VASP, given its energies by single points in our DFT code, corrected for its size, and set against HSE06's band edges, with VASP's changes of energy in a larger supercell of 240 atoms", "program": "VASP 6.6.1 for the supercells' structures, with our DFT code for their energies, our DFT code for the band edges and the permittivity, and pydefect 0.10.1 for the correction", "known_error": "Twenty-nine levels of Ti to Cu, nearly all in tetrahedral semiconductors, were 0.2 eV from measured ones on average, but both in gaps of over 3.5 eV were 0.8 too high; formation energies were 0.5 eV off for Schottky and Frenkel pairs, nearly all in halides, and a like calculation of neutral oxygen vacancies was 0.8 eV off; those tests had no larger supercell. All those tests but the oxygen vacancies' had VASP's energies for the supercells, and not our DFT code's. The cells weren't relaxed again in our DFT code, which would usually change the energies only slightly. A capture's relaxation and emission peak are more sensitive to that."}, "notes": ["The remaining notes are on the crystal's structure and ground state.", "The gap in r²SCAN is typically 20 to 30% too narrow, by our tests."], "caution": "Some of these results are doubtful; see the notes after them.", "values": {"host_band_gap_eV": 5.09, "stable_charges": [2, 1, 0, -1, -2], "transition_levels": [{"charges": "+2/+1", "above_valence_band_eV": 2.36, "below_conduction_band_eV": 2.72}, {"charges": "+1/0", "above_valence_band_eV": 2.65, "below_conduction_band_eV": 2.44}, {"charges": "0/-1", "above_valence_band_eV": 4.25, "below_conduction_band_eV": 0.84}, {"charges": "-1/-2", "above_valence_band_eV": 4.84, "below_conduction_band_eV": 0.25}], "formation_energy_with_fermi_level_at_valence_band_top_eV": {"+2": -3.64, "+1": -1.28, "0": 1.37, "-1": 5.62, "-2": 10.46, "-3": 15.87}, "formation_energy_with_fermi_level_in_mid_gap_eV": 1.26, "growth_for_these_energies": {"favours_the_defect": "most", "chemical_potentials_from_elements_at_0_K_eV": {"V": -1.68, "Al": -2.23}, "in_equilibrium_with": ["the phases into which the crystal would decompose, in its place", "solid BN from the Materials Project", "solid VN from the Materials Project"]}, "unpaired_electrons": {"+2": 0, "+1": 1, "0": 2, "-1": 3, "-2": 2}, "capture_of_a_carrier": {"charge_before": 0, "captures": "hole", "zero_phonon_line_eV": 2.65, "relaxation_energy_eV": 0.8, "mean_phonon_energy_meV": 84, "huang_rhys_factor": null, "classical_barrier_to_nonradiative_capture_eV": null, "emission_peak_if_radiative_eV": 1.85, "emission_width_at_300_K_eV": 0.64}}, "structure": {"cell": {"a": 9.765, "b": 6.091, "c": 7.182, "beta": 132.7}, "sites": [["Al", "2a", 0, 0, 0], ["Al", "2a", 0.0951, 0, 0.6771], ["Al", "2a", 0.5158, 0, 0.004], ["Al", "4b", 0.2637, 0.2519, 0.5113], ["Al", "4b", 0.3422, 0.2446, 0.1726], ["B", "2a", 0.5887, 0, 0.6741], ["N", "2a", 0.3235, 0, 0.0039], ["N", "2a", 0.4203, 0, 0.6709], ["N", "2a", 0.7938, 0, 0.9766], ["N", "2a", 0.9055, 0, 0.6749], ["N", "4b", 0.0727, 0.2707, 0.5221], ["N", "4b", 0.1504, 0.2458, 0.1743]], "relaxed_in": "r²SCAN", "starting_structure": "an ordered model of a disordered alloy, made by putting other elements into a structure from the Materials Project or the Crystallography Open Database and relaxing it with the learned potential PET-OMat"}, "ground_state": {"method": "r²SCAN", "program": "our DFT code", "energy_above_hull_meV_per_atom": 136, "magnetic_order": "none"}, "notes_on_the_results": {"notes": ["Charges from +2 to −4 were calculated, in a supercell of 96 atoms whose images lie 9.8 Å apart. There, at one mean-value k-point, away from Γ, VASP relaxed 144 defect structures with PBEsol, and then, with r²SCAN, the best at each charge that the defect held. A relaxation stops, often at its first step in the second functional, once it is predicted to gain under 4 meV more in the first or 8 meV in the second, and that gain is counted. One that runs out of steps may have up to 50 meV left. The size correction (after Kumagai and Oba) uses a static permittivity of 8.9 to 9.6 by axis. Each of three sites of Al had its own search through the charges. The numbers here are for the site Al5, on which the defect costs least in r²SCAN, to within 0.05 eV, at a charge of 0. Of the five sites that Al has, only three were calculated.", "Aligned by the mean electrostatic potential, HSE06's valence-band top lies 0.67 eV below r²SCAN's, and its conduction-band bottom 0.06 eV above r²SCAN's, whose gap is 4.35 eV with the supercell's settings. Unless it is said below, a deep level stays put while those edges move, so its depth changes by that edge's shift.", "The formation energies and levels are from single points in our DFT code with r²SCAN, at the same k-point, on the structures that VASP relaxed: the perfect cell's and the defect's at charges of +2, +1, 0, −1, −2, −3 and −4. The elements' energies are our DFT code's too, as the chemical potentials are. The structures, the spins, the orbitals that decide which states count, the changes in the larger supercell and the relaxation that follows a capture are VASP's. So are r²SCAN's own gap and band edges above, and the energy by which the perfect crystal traps a carrier, which therefore compares only roughly with the energies here. Any other structure's energy is VASP's, plus the two codes' difference at the nearest of those charges.", "With r²SCAN, VASP also relaxed the states that are stable or nearly so in a larger supercell, of 240 atoms whose images lie 14.4 Å apart, and corrected them likewise. That changed their energies by −0.02 eV at +2, −0.01 eV at +1, −0.01 eV at 0, −0.02 eV at −1, 0.00 eV at −2 and +0.02 eV at −3. The results include those changes, while the structures, the relaxation that follows a capture and any other state's energy are the first cell's. Counting from the valence-band top, the first cell alone gave (+2/+1) at 2.35 eV; (+1/0) at 2.65 eV; (0/−1) at 4.26 eV; (−1/−2) at 4.83 eV.", "At a charge of +2, it has 4 N at 1.76 to 1.87 Å, where Al had 4 N at 1.85 to 1.93 Å. At a charge of +1, with one unpaired electron and 90% of the atoms' spin on one V, it has 4 N at 1.88 to 1.93 Å, where Al had 4 N at 1.85 to 1.93 Å. At a charge of 0, with two unpaired electrons and 96% of the atoms' spin on one V, it has 4 N at 1.93 to 2.03 Å, where Al had 4 N at 1.85 to 1.93 Å. At a charge of −1, with three unpaired electrons and 91% of the atoms' spin on one V, it has 4 N at 2.04 to 2.11 Å, where Al had 4 N at 1.85 to 1.93 Å. At a charge of −2, with two unpaired electrons and 92% of the atoms' spin on one V, it has 4 N at 2.03 to 2.13 Å, where Al had 4 N at 1.85 to 1.93 Å, and lies 0.3 Å off the site.", "These energies put the crystal 136 meV per atom above its competing phases of other formulas, so it is taken as level with them, which narrows the chemical potentials' range or fixes them.", "At a charge of 0 the defect can capture a hole from the valence-band top, which frees 2.65 eV. The atoms then move, by 0.9 amu^½ Å in mass-weighted distance, and give 0.80 eV to phonons, so the emission peaks at 1.85 eV. Of that relaxation, 0.24 eV is the correction for the cell's size, mostly for the ions' polarisation beyond it. The motion and its forces are only those within the cell. By the forces that set off that motion, the phonons' mean energy is 84 meV. That makes the band 0.61 eV wide at half its height in the cold, and 0.64 eV at 300 K. The classical barrier to capture and the Huang–Rhys factor are too sensitive to the small forces that were left on the initial structure to be given. Any error in HSE06's gap passes into these energies. Stiff modes rule the phonons' mean energy, so a Huang–Rhys factor made from it would be a lower bound. This isn't the light of a transition within V's own d or f shells, which wasn't calculated. In our tests in GaN, this method's emission peaks were 0.15 to 0.9 eV too low.", "Where V has a partly filled d or f shell, its levels are less sure, since r²SCAN misplaces such a shell. That near the conduction-band bottom, and at so high a charge, (−1/−2) may not lie in the gap at all, given the error of the correction for the cell's size.", "The levels on the other sites are only for information, and are from r²SCAN's energies in the first supercell, counted from HSE06's valence-band top. On Al4 it costs 0.12 eV less in mid-gap, and has (+2/+1) at 2.25 eV; (+1/0) at 2.97 eV; (0/−1) at 4.36 eV; (−1/−2) at 4.87 eV. On Al3 it costs 0.16 eV more in mid-gap, and has (+2/+1) at 1.71 eV; (+1/0) at 2.71 eV; (0/−2) at 4.94 eV.", "N₂ is taken as no richer than at 1000 K and 1 bar, and all else is at 0 K. With the Fermi level less than 1.82 eV above the valence-band top its energy is below zero, so it would form until it had pushed the Fermi level back. No growth is in equilibrium with so unstable a crystal. Its own atoms' chemical potentials are on average 0.14 eV higher than those that are used, and one element's may be several times that, which would shift the formation energies, but not the levels.", "The size correction reaches 1.8 eV in the first supercell, so the energy at a charge of −3 is less sure. By this method, the last electron at a charge of −2 is bound hardly more deeply, if at all, than one that traps itself in the perfect crystal, which gains perhaps 0.32 eV with its self-interaction avoided. So it may belong or pass to the host, and that charge may not be stable. Only the nearest neighbours are listed, so longer bonds may be left out. An element's sites are numbered in the order in which the structure lists them. HSE06 often makes so wide a gap too narrow, by a few tenths of an eV or, in the widest, by over 2 eV, so levels may lie further from one edge or both than is given, and one just inside the true gap may be missed. The edges' error also passes into the formation energies of charged states, and of those with a shallow or localised carrier.", "At one or more charges, the potentials at the distant atoms, on which the correction for the supercell's size is aligned, disagree among themselves. So that correction is unusually uncertain there, and the values that it's likeliest to spoil aren't given."]}, "run_times": {"this_property": ["Our DFT code, r²SCAN single point, 9 runs: from 10 s (16 atoms, 4×4×4 k-mesh) to 1.9 min (96 atoms, 1 k-point, spin-polarised, charged cell) on 4 vCPUs, summing to 10 min.", "Our DFT code, HSE06 single point (16 atoms, 32 k-points): 18 s on 16 vCPUs (AMD EPYC).", "Our DFT code, r²SCAN single point with band energies (16 atoms, 108 k-points, bands at 4 k-points): 11 s on 4 vCPUs (AMD EPYC).", "Our DFT code, r²SCAN DFPT Γ-point phonons, permittivity and Born charges with their ground state (16 atoms, 4×4×4 k-mesh, further k-points of its own for the field's response): 24 s on 16 vCPUs (AMD EPYC).", "pydefect, finite-size charge corrections, 151 runs: 1 to 4 s each on 4 vCPUs, summing to 5.9 min.", "Its runs, timed or not, include those on the perfect crystal, and any on an element, but not those behind its hull of competing phases."]}}